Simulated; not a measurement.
{"step": "Ti(HBr)N* → TiN* + HBr*", "face": "TiN(100)", "about": "Part of a network of reactions for the thermal atomic layer deposition of TiN on itself. The slab was cut from the crystal at rev-vdW-DF2's lattice (a = 4.230 Å), and is 6.4 Å thick, with its lowest 50% of atoms held and N and Ti outermost. In rev-vdW-DF2 it had the lowest surface energy of 6 endings with the film's own formula, of 6 low-index faces that aren't polar, each in its smallest cell. In rev-vdW-DF2's tests of this slab with Cl, CO and an adatom, a finer k-mesh than the energies' moved an energy of adsorption by up to 0.03 eV (1.4%), a wider cell (where the site was the same) by 0.010 eV (0.5%), and more held layers by 0.12 eV (6.2%), where the percentages are of those energies' mean size. Its low work function can bring the program's warning of density in the vacuum, but 7.5 Å more vacuum moved the energies of NH₃, NH₂ and Br by under 0.001 eV (0.1% of their binding). Vibrations are taken on a rigid slab, so by the reduced mass the stretch of a bond to one of its N, other than H's, can be a quarter or more too low.", "method": "Plane-wave PAW DFT in our DFT code. rev-vdW-DF2 made the structures and vibrations, from starts that learned potentials proposed, and r²SCAN+rVV10, optB88-vdW and RPBE are single points on those structures. optB88-vdW is close kin to rev-vdW-DF2, so their agreement shows little, and RPBE has no dispersion, so it binds large fragments too weakly. A star marks what is adsorbed. Each fragment is alone in its cell on a clean face, where a film that grows is crowded and rough. Energies are electronic, with no zero-point energy unless they say so. The slab is Ti48N48, with its lowest 48 atoms held, in a cell of 1.07 nm² by 25 Å, with a dipole correction. Its k-mesh is 2×2 shifted for structures and 3×3 for energies, which are extrapolated from a Gaussian smearing of 0.2 eV. Each energy had a search for lower electronic states. rev-vdW-DF2's also tested for a magnet, and the other methods have spin only where it found one. Wavenumbers are with the slab held still, so by the reduced mass the stretch of a bond to one of its atoms is too low, by up to about half where that atom is much the lighter. Reactants and products are each at their lowest found, and apart, from runs that aren't among those timed here. Atoms count as bonded within 1.22 times the sum of their covalent radii plus 0.1 Å, and hollows of different stacking aren't told apart.", "search": "The learned potential PET-MAD began 18 scans and 40 guesses with the bonds half made, and refined the lowest, which it also tried at 24 other places. Another learned potential climbed from 32 copies of the lowest tops. DFT tried 3 of the lowest paths, and a lower one may exist. Moves between sites and conformers are taken to be faster than the step. One calculator jumped between all these structures, which is the likely cause of any warning on its trajectory's energy.", "known_errors": ["Against 15 barriers of small molecules on Ru, Rh, Ir and NiAl, derived from measurements (three are those of functionals that match molecular beams, one of them RPBE), the mean absolute error was 0.41 eV (46% of the mean size) in rev-vdW-DF2, 0.50 (55%) in r²SCAN+rVV10, 0.35 (39%) in optB88-vdW and 0.16 (18%) in RPBE. On average rev-vdW-DF2 put the 7 from the gas 0.56 eV (77%) too low, the 5 splittings on the surface 0.29 eV (31%) too low and the 3 recombinations 0.28 eV (22%) too high. In rev-vdW-DF2, 29 differences between them of over 0.2 eV (0.87 on average) were 58% off, and 86% had the right sign. So rev-vdW-DF2 missed our pass mark (0.2 eV and 25%, with differences under 50% off and 85% right in sign). RPBE met it. Trends between faces are barely tested. No measured case had a halogen, a precursor or a large ligand, or was on Mo or a silicide.", "In all 26 whole reactions that were checked against tabulated enthalpies (of metal halides, carbonyls and RuO₄), all four methods put the way from the gaseous precursor to the film too far uphill, by a mean 1.6 to 1.9 eV a molecule (47% to 57% of the mean size). Their spread doesn't show this error, and how it's shared among the steps is unknown.", "A random 162 steps were searched again on PET-MAD alone, about three times as hard and from another seed. In rev-vdW-DF2 its top was over 0.1 eV lower (about 14% of a typical barrier) in 24, and that much higher in 11. Only 10 of the lower ones were converged saddles that lead to the products, and those were at most 0.5 eV lower.", "As a test of the program alone, VASP made r²SCAN+rVV10 single points on the same structures for 1099 steps of smaller fragments without spin. Its barriers differed from our DFT code's by a mean 0.004 eV (0.6% of their mean size), and by at most 0.03."], "outcome": "On the lowest proposed path DFT couldn't converge this step's saddle, so the barrier is only an estimate, which may be too high or too low. The top is no stationary point: DFT relaxed it with its reacting coordinates held where PET-MAD's path was highest, and with springs on any other bond within the adsorbate that was about to part. ", "in_rev-vdW-DF2": {"apart": {"Ti(HBr)N*": "Ti to 1 N and 4 Ti; N to 1 Ti", "TiN*": "Ti to 1 N and 4 Ti; N to 1 Ti"}, "at_the_top": {"bonds_to_the_slab_Å": {"Ti1–N(s)": [1.92], "Ti1–Ti(s)": [2.74, 3.0, 3.02, 3.11], "N4–Ti(s)": [1.89]}, "own_bonds_Å": {"Br2–H3": 1.45, "Ti1–N4": 1.73}, "bader_charge_e": -0.21, "bader_charges_e": {"Ti1": 1.08, "Br2": -0.18, "H3": 0.11, "N4": -1.21}, "work_function_eV": {"clean": 3.17, "with_it": 3.24}, "d_band_centre_of_the_bonded_atoms_when_clean_eV": 0.79, "largest_move_of_a_slab_atom_Å": 0.33, "wavenumbers_cm-1": "26i 23 49 85 186 191 225 248 317 556 816 2326", "structure_Å": "Ti1 0.00 0.00 1.95; Br2 3.45 -1.31 2.98; H3 4.27 -1.15 4.16; N4 -1.70 -0.33 2.03; Ti(s) -0.32 2.20 -0.09; Ti(s) 2.26 0.47 -0.14; Ti(s) -2.05 -0.39 0.17; Ti(s) 0.54 -2.12 -0.09; N(s) 0.11 0.04 0.03"}}, "notes": ["HBr* has no energy, as it relaxed to Br* + H*."], "doubts": ["Some of these results are doubtful; see the notes after them."], "notes_on_the_results": {"doubts": ["No minimum was found for HBr on this face, so the barrier leaves out the products. With HBr as a gas they lie 0.53 eV above the reactants in rev-vdW-DF2, and 0.32 eV above this top, so freeing it takes at least that much more."]}, "run_times": ["a search for a fragment's poses with the learned potential PET-MAD (100 atoms): 631 s on 16 vCPUs (Intel Xeon).", "a search for a step's saddles with the learned potential PET-MAD (100 atoms): 1,134 s on 16 vCPUs (AMD EPYC).", "rev-vdW-DF2 search for a saddle and its ends in our DFT code, with the learned potential PET-MAD choosing the steps (100 atoms): 3,273 s on 16 vCPUs (Intel Xeon).", "rev-vdW-DF2 relaxation of a slab in our DFT code (96 atoms): 72 s on 16 vCPUs (Intel Xeon).", "rev-vdW-DF2 single point on a slab in our DFT code, with a search for lower electronic states, 3 runs (96 to 100 atoms): 53 to 357 s each on 16 vCPUs (AMD EPYC, Intel Xeon).", "r²SCAN+rVV10 single point on a slab in our DFT code, with a search for lower electronic states, 2 runs (96 to 100 atoms): 141 to 150 s each on 16 vCPUs (AMD EPYC).", "optB88-vdW single point on a slab in our DFT code, with a search for lower electronic states, 2 runs (96 to 100 atoms): 53 to 102 s each on 16 vCPUs (AMD EPYC, Intel Xeon).", "RPBE single point on a slab in our DFT code, with a search for lower electronic states, 2 runs (96 to 100 atoms): 57 to 125 s each on 16 vCPUs (AMD EPYC, Intel Xeon).", "searches for saddles and their ends with a learned potential, and not DFT (100 atoms): 32 s on one shared H100.", "rev-vdW-DF2 force constants of an adsorbate by finite differences in our DFT code (100 atoms): 1,175 s on 16 vCPUs (Intel Xeon)."]}